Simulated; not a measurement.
{"property": "hyperfine couplings of a paramagnetic defect, as ESR and ENDOR would see them", "host": "α-Al₂O₃", "formula": "Al2O3", "defect": "Si on a site of Al", "symbol": "Si_Al", "charge": 0, "spin_S": "1/2", "method": "Every coupling is calculated by DFT, and not measured, in the plane-wave PAW program VASP 6.6.1 (a patched build), with the tensors as in Szász, Hornos, Marsman and Gali (Phys. Rev. B 88, 075202). Each is under its method's name: the screened hybrid HSE06; DD-PBE0, an unscreened hybrid with a share of 1/ε∞ = 0.322 of exact exchange (with ε∞ from r²SCAN in our DFT code); the meta-GGA r²SCAN; or the GGA PBEsol. With less exact exchange a trapped carrier tends to spread further. The cell has 190 sites, on r²SCAN's lattice from our DFT code, with the Γ point alone, a cutoff of 400 eV and the PAW files Al_GW, O and Si_GW. The starting structure and the spin came from an earlier search over sites, shapes and spins, in r²SCAN and HSE06 in our DFT code. HSE06 relaxed it at that spin, aiming at forces under 0.05 eV/Å. Each method was then made self-consistent at that one structure and spin, from HSE06's orbitals. The contact term includes VASP's perturbative term for the core's polarisation at O, which VASP finds with a GGA's potential in every method. It leaves out the frozen core's polarisation at Al and Si. The calculation is scalar-relativistic, with no spin–orbit coupling, and so has no g shift and no orbital term. It has no vibrations either. Nuclear spins, moments and abundances are from EasySpin's table, after Stone (IAEA INDC(NDS)-0658 and 0650).", "lab_check": "For nuclei other than transition-metal guests' own, the method passed its check against 73 measured couplings of 45 centres: HSE06's median error in a coupling's size was 7%, with 65 within 30%. DD-PBE0's was 7%, r²SCAN's 10% and PBEsol's 19%. HSE06's median error in 16 measured quadrupole couplings' sizes was 8%, and 58 of 71 centres had the point group of their source's model. Signs weren't checked, and many of the measured values were read from abstracts or from others' tables. Another 8 measured centres have no finished calculation.", "known_error": "In tests in HSE06 on a few centres, the largest coupling of the atom with the most spin changed by up to 7% in a cell twice as large (5 centres, in SiC, AlN, Si₃N₄ and HfO₂), by up to 3% with a higher cutoff and finer grids (9 centres), and by under 1% when relaxed further (10). In the first two of those tests, weaker couplings changed by up to 11% and 6%. All of those were at the Γ point. For five more centres in smaller cells of InGaZnO₄, In₂O₃ and ZnO, three of them at a mean-value point, the higher cutoff and finer grids changed none by over 4%. In narrower gaps the spin reaches further, and the errors are larger: for Se⁺ in Si, in PBEsol, 512 sites on a mesh changed the nearest Si's coupling by about 20%, and a weaker one by over a factor of two. Each PAW file was tested on a few small radicals or free ions, against all-electron X2C in PySCF in the same functional, with the coupling's operator by our own code. Each isotope below has VASP's error in a for the worst test with s-like spin, and for the worst with pure p or d spin, whose a comes from polarisation alone, where there was such a test. Those errors are percentages of the all-electron HSE06 value, and a positive one lies on the side away from zero. With p or d spin, much of r²SCAN's and PBEsol's difference from HSE06 in a is this error in the core's treatment, so b and the atoms' spins compare the functionals more fairly. The field gradients weren't tested in that way. Quadrupole couplings of B, Zn, Ga, Ge and In may be somewhat off. Searching 61 defects again, with three times the random moves, found a lower state at 7 of their 183 stable charges (4%).", "definitions": "Couplings are for H = S·A·I, with the state's whole spin S, and include the sign of the isotope's magnetic moment. The isotropic part a is the contact term. The axial part b is half of the dipolar principal value of largest size, so an axial tensor has a + 2b along its axis and a − b across it. At g = 2, 28.0 MHz splits a line by 1 mT. Vzz is the electric field gradient's principal value of largest size, and η is |Vxx − Vyy|/|Vzz|. In the methods other than HSE06, b and Vzz are from the principal values whose axes lie nearest to HSE06's. An atom's spin is the net spin, in electrons, of all the space that is nearer to it than to any other atom, so a vacancy's is shared among its neighbours. The parts by angular momentum are those within its PAW sphere, which misses much of a diffuse orbital and can take in some of a neighbour's. Places are in Å from the defect's middle. They and the axes are in the Cartesian frame of the primitive cell below. A small v is a vacancy.", "notes": ["In the search this charge was never the lowest, at any Fermi level in the gap, so it would be seen only out of equilibrium, as after light or irradiation.", "The quadrupole coupling of Al may be somewhat too small, through its PAW file."], "structure_in_HSE06": {"in_words": "One Si lies on a 6-fold site of Al, with 3 O at 1.73 Å.", "atoms_as_element_x_y_z_spin": ["Si 0.00 0.00 0.00 0.51", "O 0.88 -1.34 0.65 0.05", "O -1.60 -0.09 0.65 0.05", "O 0.72 1.43 0.65 0.05", "O -0.82 -1.35 -1.71 0.09", "O 1.58 -0.04 -1.71 0.09", "O -0.76 1.38 -1.71 0.09"]}, "spin_on_all_atoms_by_element": {"HSE06": {"Al": 0.03, "O": 0.46, "Si": 0.51}, "DD-PBE0": {"Al": 0.03, "O": 0.45, "Si": 0.52}, "r²SCAN": {"Al": 0.04, "O": 0.45, "Si": 0.52}, "PBEsol": {"Al": 0.06, "O": 0.48, "Si": 0.46}}, "isotopes": {"²⁹Si": {"I": "1/2", "γ/2π_MHz/T": -8.465, "natural_abundance_percent": 4.6832, "tests_on_radicals": {"with s-like spin": {"all_electron_a_in_HSE06_MHz": -416, "VASP's_error_percent": {"HSE06": 1, "r²SCAN": -5, "PBEsol": 2}}, "with pure p spin": {"all_electron_a_in_HSE06_MHz": -145, "VASP's_error_percent": {"HSE06": 3, "r²SCAN": -15, "PBEsol": 8}}, "VASP's_error_in_b_in_HSE06_percent": -1}}, "¹⁷O": {"I": "5/2", "γ/2π_MHz/T": -5.774, "Q_barn": -0.0256, "natural_abundance_percent": 0.038, "tests_on_radicals": {"with s-like spin": {"all_electron_a_in_HSE06_MHz": -275, "VASP's_error_percent": {"HSE06": 3, "r²SCAN": 15, "PBEsol": 6}}, "with pure p spin": {"all_electron_a_in_HSE06_MHz": -58.8, "VASP's_error_percent": {"HSE06": 5, "r²SCAN": 69, "PBEsol": 19}}, "VASP's_error_in_b_in_HSE06_percent": 2}}, "²⁷Al": {"I": "5/2", "γ/2π_MHz/T": 11.103, "Q_barn": 0.1466, "natural_abundance_percent": 100.0, "tests_on_radicals": {"with s-like spin": {"all_electron_a_in_HSE06_MHz": 640, "VASP's_error_percent": {"HSE06": -1, "r²SCAN": -5, "PBEsol": 0}}, "with pure p spin": {"all_electron_a_in_HSE06_MHz": -118, "VASP's_error_percent": {"HSE06": 4, "r²SCAN": 11, "PBEsol": -4}}, "VASP's_error_in_b_in_HSE06_percent": 0}}}, "about_the_shells": "No symmetry was imposed on the runs. The approximate point group has those of the crystal's operations that keep the nearby atoms within 0.07 Å (0.2 Å in a flexible network, if its bonds match), and the main spins and their couplings within 15%, in HSE06 or on a mesh if one was run. Spins and tensors are averaged over it, since the supercell and its k-point often have less symmetry than the defect. Where they split like nuclei by more than that, the group found is too low. A shell is the nuclei of one element that lie about as far from the defect's middle and whose principal values match within about 5% of the largest, by symmetry or by chance. Its values are their mean, and its place, neighbours and axis are those of one of them. Only the defect's own atoms, those with the most spin and the most strongly coupled are given, and none that lies nearly as close to the defect's image in the next cell. The values are for one frozen structure, whose spin can be gathered on fewer atoms than ESR finds. A real centre that hops or tunnels between like distortions shows their average, and one on another of the host's sites may differ.", "approximate_point_group": "C3", "shells": [{"nucleus": "²⁹Si", "count": 1, "role": "the defect's own and the one with the most spin in HSE06", "place_Å": "0.00 0.00 0.00", "neighbours": "3 O at 1.73 Å", "spin_on_each_atom": {"HSE06": 0.511, "DD-PBE0": 0.519, "r²SCAN": 0.518, "PBEsol": 0.459}, "spin_in_its_sphere_in_HSE06": {"s": 0.267, "p": 0.131, "d": 0.006}, "isotropic_a_MHz": {"HSE06": -2626, "DD-PBE0": -2662, "r²SCAN": -2577, "PBEsol": -2404}, "axial_b_MHz": {"HSE06": -44.9, "DD-PBE0": -46.9, "r²SCAN": -45.5, "PBEsol": -36.0}, "principal_values_in_HSE06_MHz": [-2716, -2581, -2581], "axis_of_b_in_HSE06": "0.00 0.00 1.00"}, {"nucleus": "¹⁷O", "count": 3, "place_Å": "-0.82 -1.35 -1.71", "from_the_nearest_atom_with_the_most_spin_Å": 2.32, "neighbours": "3 Al at 1.80 to 1.92 Å", "spin_on_each_atom": {"HSE06": 0.089, "DD-PBE0": 0.089, "r²SCAN": 0.087, "PBEsol": 0.086}, "spin_in_its_sphere_in_HSE06": {"s": 0.011, "p": 0.055}, "isotropic_a_MHz": {"HSE06": -101, "DD-PBE0": -103, "r²SCAN": -108, "PBEsol": -96.7}, "core's_part_of_a_in_HSE06_MHz": 8.42, "axial_b_MHz": {"HSE06": -12.3, "DD-PBE0": -12.5, "r²SCAN": -12.2, "PBEsol": -11.2}, "principal_values_in_HSE06_MHz": [-126, -89.0, -88.9], "axis_of_b_in_HSE06": "0.44 0.57 0.70", "quadrupole_coupling_eQVzz/h_MHz": {"HSE06": 2.42, "DD-PBE0": 2.45, "r²SCAN": 2.25, "PBEsol": 2.14}, "η_in_HSE06": 0.77}, {"nucleus": "¹⁷O", "count": 3, "place_Å": "0.88 -1.34 0.65", "from_the_nearest_atom_with_the_most_spin_Å": 1.73, "neighbours": "1 Si at 1.73 Å and 3 Al at 1.88 to 2.10 Å", "spin_on_each_atom": {"HSE06": 0.05, "DD-PBE0": 0.05, "r²SCAN": 0.048, "PBEsol": 0.05}, "spin_in_its_sphere_in_HSE06": {"s": 0.01, "p": 0.031}, "isotropic_a_MHz": {"HSE06": -94.0, "DD-PBE0": -91.9, "r²SCAN": -93.9, "PBEsol": -104}, "core's_part_of_a_in_HSE06_MHz": 4.13, "axial_b_MHz": {"HSE06": -7.58, "DD-PBE0": -7.68, "r²SCAN": -7.29, "PBEsol": -6.92}, "principal_values_in_HSE06_MHz": [-109, -86.6, -86.2], "axis_of_b_in_HSE06": "-0.45 0.65 -0.61", "quadrupole_coupling_eQVzz/h_MHz": {"HSE06": -3.0, "DD-PBE0": -3.03, "r²SCAN": -2.97, "PBEsol": -2.85}, "η_in_HSE06": 0.91}, {"nucleus": "²⁷Al", "count": 3, "place_Å": "2.40 -1.38 1.92", "from_the_nearest_atom_with_the_most_spin_Å": 3.37, "neighbours": "6 O at 1.84 to 1.98 Å", "spin_on_each_atom": {"HSE06": 0.004, "DD-PBE0": 0.004, "r²SCAN": 0.004, "PBEsol": 0.005}, "spin_in_its_sphere_in_HSE06": {"s": 0.001, "p": 0.001, "d": 0.001}, "isotropic_a_MHz": {"HSE06": 13.8, "DD-PBE0": 12.3, "r²SCAN": 14.9, "PBEsol": 22.0}, "axial_b_MHz": {"HSE06": 0.92, "DD-PBE0": 0.9, "r²SCAN": 0.89, "PBEsol": 0.92}, "principal_values_in_HSE06_MHz": [15.7, 13.0, 12.8], "axis_of_b_in_HSE06": "0.79 0.00 0.61", "quadrupole_coupling_eQVzz/h_MHz": {"HSE06": 2.64, "DD-PBE0": 2.67, "r²SCAN": 2.52, "PBEsol": 2.54}, "η_in_HSE06": 0.19}, {"nucleus": "²⁷Al", "count": 3, "place_Å": "-0.01 -2.76 -2.46", "from_the_nearest_atom_with_the_most_spin_Å": 3.7, "neighbours": "6 O at 1.80 to 1.98 Å", "spin_on_each_atom": {"HSE06": 0.004, "DD-PBE0": 0.004, "r²SCAN": 0.004, "PBEsol": 0.004}, "spin_in_its_sphere_in_HSE06": {"s": 0.001, "p": 0.001, "d": 0.001}, "isotropic_a_MHz": {"HSE06": 11.7, "DD-PBE0": 10.5, "r²SCAN": 12.7, "PBEsol": 17.7}, "axial_b_MHz": {"HSE06": 0.88, "DD-PBE0": 0.88, "r²SCAN": 0.88, "PBEsol": 0.84}, "principal_values_in_HSE06_MHz": [13.4, 11.1, 10.4], "axis_of_b_in_HSE06": "-0.66 0.71 0.26", "quadrupole_coupling_eQVzz/h_MHz": {"HSE06": -4.64, "DD-PBE0": -4.7, "r²SCAN": -4.44, "PBEsol": -4.33}, "η_in_HSE06": 0.54}, {"nucleus": "²⁷Al", "count": 1, "place_Å": "0.00 0.00 -2.81", "from_the_nearest_atom_with_the_most_spin_Å": 2.81, "neighbours": "6 O at 1.92 Å", "spin_on_each_atom": {"HSE06": 0.0, "DD-PBE0": 0.0, "r²SCAN": -0.001, "PBEsol": 0.001}, "spin_in_its_sphere_in_HSE06": {"s": -0.001, "p": -0.002, "d": -0.001}, "isotropic_a_MHz": {"HSE06": -9.93, "DD-PBE0": -10.0, "r²SCAN": -11.2, "PBEsol": -8.54}, "axial_b_MHz": {"HSE06": 0.81, "DD-PBE0": 0.82, "r²SCAN": 0.72, "PBEsol": 0.81}, "principal_values_in_HSE06_MHz": [-10.7, -10.7, -8.32], "axis_of_b_in_HSE06": "0.00 0.00 1.00", "quadrupole_coupling_eQVzz/h_MHz": {"HSE06": 1.76, "DD-PBE0": 1.77, "r²SCAN": 1.67, "PBEsol": 1.68}, "η_in_HSE06": 0.0}, {"nucleus": "²⁷Al", "count": 3, "place_Å": "2.42 1.37 1.45", "from_the_nearest_atom_with_the_most_spin_Å": 3.14, "neighbours": "6 O at 1.85 to 1.97 Å", "spin_on_each_atom": {"HSE06": 0.002, "DD-PBE0": 0.002, "r²SCAN": 0.002, "PBEsol": 0.003}, "spin_in_its_sphere_in_HSE06": {"s": 0.001, "p": 0.001}, "isotropic_a_MHz": {"HSE06": 7.06, "DD-PBE0": 6.03, "r²SCAN": 7.72, "PBEsol": 13.1}, "axial_b_MHz": {"HSE06": 0.58, "DD-PBE0": 0.56, "r²SCAN": 0.56, "PBEsol": 0.59}, "principal_values_in_HSE06_MHz": [8.21, 6.73, 6.24], "axis_of_b_in_HSE06": "0.90 -0.09 0.42", "quadrupole_coupling_eQVzz/h_MHz": {"HSE06": 1.89, "DD-PBE0": 1.91, "r²SCAN": 1.8, "PBEsol": 1.81}, "η_in_HSE06": 0.85}, {"nucleus": "¹⁷O", "count": 3, "place_Å": "-3.11 0.12 2.75", "from_the_nearest_atom_with_the_most_spin_Å": 4.15, "neighbours": "4 Al at 1.86 to 1.98 Å", "spin_on_each_atom": {"HSE06": 0.003, "DD-PBE0": 0.003, "r²SCAN": 0.004, "PBEsol": 0.004}, "spin_in_its_sphere_in_HSE06": {"s": 0.001, "p": 0.002}, "isotropic_a_MHz": {"HSE06": -6.75, "DD-PBE0": -6.05, "r²SCAN": -7.53, "PBEsol": -11.1}, "core's_part_of_a_in_HSE06_MHz": 0.19, "axial_b_MHz": {"HSE06": -0.48, "DD-PBE0": -0.47, "r²SCAN": -0.48, "PBEsol": -0.48}, "principal_values_in_HSE06_MHz": [-7.7, -6.28, -6.26], "axis_of_b_in_HSE06": "-0.58 0.07 0.81", "quadrupole_coupling_eQVzz/h_MHz": {"HSE06": 2.35, "DD-PBE0": 2.36, "r²SCAN": 2.24, "PBEsol": 2.2}, "η_in_HSE06": 0.4}], "agreement_between_methods": {"about": "Each is against HSE06. The overlap is 1 − Σ|s − s′|/Σ(|s| + |s′|) over all atoms, and is 1 where their spins are the same. The counts and the mean are over the shells above that have a principal value of 5 MHz or more in HSE06, and the mean is of the changes' sizes, in the principal value whose axis lies nearest to that of HSE06's largest.", "DD-PBE0": {"overlap_of_the_atoms'_spins": 0.99, "shells_with_the_same_sign_of_a": "8 of 8", "same_strongest_shell": true, "mean_change_in_the_largest_principal_value_percent": 6}, "r²SCAN": {"overlap_of_the_atoms'_spins": 0.99, "shells_with_the_same_sign_of_a": "8 of 8", "same_strongest_shell": true, "mean_change_in_the_largest_principal_value_percent": 6}, "PBEsol": {"overlap_of_the_atoms'_spins": 0.94, "shells_with_the_same_sign_of_a": "8 of 8", "same_strongest_shell": true, "mean_change_in_the_largest_principal_value_percent": 33}}, "host_crystal": {"space_group": "R-3c", "primitive_cell_Å": ["-4.7596 0.0000 0.0000", "2.3798 -4.1219 0.0000", "-2.3798 1.3740 4.3321"], "supercell_matrix": [[-2, -3, -1], [0, 2, -1], [3, 0, -1]], "nearest_image_Å": 12.7}, "run_times": ["a rough start in PBEsol or PBEsol+U, an HSE06 relaxation, and the couplings in HSE06 and then in the three other methods, in VASP (190 atoms): 3,046 s on 16 vCPUs (AMD EPYC)."]}